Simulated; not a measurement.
{"formula": "MgPtAsO6", "space_group": "P-31c", "property": "relaxed structure and formation energy", "method": {"name": "r²SCAN", "program": "our DFT code", "known_error": "On oxides and halides in our tests, it missed measured formation enthalpies by 0.07 eV per atom and volumes by 1% on average. Its competing phases and elements may have used any of our builds. Put on one zero, their energies agreed within 0.13 meV per atom in nine of ten, but about one magnetic run in fifty ended in another state."}, "notes": ["A learned potential took the relaxation's first steps, and DFT finished it. No distortion of lower symmetry was looked for, except any that an order of spins or orbitals brings, so the crystal may be unstable against one.", "The values with spin–orbit coupling rest on a further run, with no atom moved and the spins started along c. All the others leave it out. In our tests on six compounds, our DFT code and VASP differed by 0.01 eV per atom on average in the coupling's effect on the formation energy.", "The hull is built from a list of measured and predicted phases of these elements, in the same method. Most of those were relaxed by a learned potential and then loosely by DFT, which in a few left the potential's cell as it was.", "In our tests the cohesive energies of 22 transition metals missed by 0.4 eV per atom on average, and a compound carries its elements' errors in proportion.", "The states at the Fermi level are averaged over about 0.1 eV.", "Our list of phases has no other structure of this formula, so none was compared.", "Without a U, r²SCAN can turn an insulating oxide or halide with moments into a metal.", "r²SCAN can give a metal moments that are too large, or that the real one lacks, and can choose the wrong order."], "caution": "Some of these results are doubtful; see the notes after them.", "structure": {"cell": {"a": 4.978, "c": 8.8}, "sites": [["Mg", "2b", 0, 0, 0], ["Pt", "2c", "1/3", "2/3", 0.25], ["As", "2d", "2/3", "1/3", 0.25], ["O", "12i", 0.0207, 0.3625, 0.635]], "relaxed_in": "r²SCAN", "before_relaxation": {"source": "a calculated one from the Alexandria database", "space_group": "P-31c", "cell": {"a": 5.051, "c": 8.937}, "sites": [["Mg", "2b", 0, 0, 0], ["Pt", "2c", "1/3", "2/3", 0.25], ["As", "2d", "2/3", "1/3", 0.25], ["O", "12i", 0.0193, 0.3622, 0.6347]]}}, "values": {"formation_energy_eV_per_atom": -1.398, "energy_above_hull_meV_per_atom": 63, "cohesive_energy_eV_per_atom": 4.43, "band_gap_eV": 0.0, "states_at_fermi_level_per_eV_per_atom": 0.36, "unenhanced_sommerfeld_coefficient_mJ_per_K2_per_mol_of_atoms": 0.84, "density_g_per_cm3": 6.86, "volume_Å3_per_atom": 10.49, "magnetic_order": "ferromagnetic", "kind_of_order_is_decided_in_this_method": true, "net_moment_μB_per_formula_unit": 1.0, "formation_energy_with_spin_orbit_eV_per_atom": -1.41, "band_gap_with_spin_orbit_eV": 0.0, "states_at_fermi_level_with_spin_orbit_per_eV_per_atom": 0.48, "dimensions_of_bonding": 3, "is_polar": false, "nearest_neighbours_Å": {"As–O": 1.84, "Pt–O": 1.97, "Mg–O": 2.12}, "neighbours": {"Mg": "6 O at 2.12 Å [MgO₆ octahedron]", "Pt": "6 O at 1.97 Å [PtO₆ octahedron, angles 79 to 96°]", "As": "6 O at 1.84 Å [AsO₆ octahedron, angles 86 to 93°]", "O": "1 As at 1.84 Å, 1 Pt at 1.97 Å and 1 Mg at 2.12 Å"}, "shortest_distances_of_other_pairs_Å": {"Mg–Pt": 3.62}, "lowest_mixture_of_other_formulas": [{"formula": "Mg2As2O7", "space_group": "C2/m", "share_of_atoms": 0.611, "formation_energy_eV_per_atom": -2.047, "structure_is_from": "the Materials Project"}, {"formula": "PtO2", "space_group": "Pnnm", "share_of_atoms": 0.333, "formation_energy_eV_per_atom": -0.625, "structure_is_from": "the Materials Project"}, {"formula": "O2", "space_group": "C2/m", "share_of_atoms": 0.056, "formation_energy_eV_per_atom": -0.028, "structure_is_from": "the Materials Project"}], "energy_above_that_mixture_meV_per_atom": 63}, "notes_on_the_results": {"notes": ["Through its 6 O, Mg shares corners with 6 Pt and 6 As. Through its 6 O, Pt shares edges with 3 As, and corners with 6 Mg. Through its 6 O, As shares edges with 3 Pt, and corners with 6 Mg.", "The formation energy is relative to hcp Mg, fcc Pt, black As (not its usual form) and O₂ molecules.", "The Pt ions lie on a symmetry axis and, by a rough count from the net moment, may have their d level partly filled. Uniform strains that split it led to no clearly lower state, but no run started from a Jahn–Teller distortion that alternates from ion to ion. So r²SCAN could have missed a gap that needs such a distortion, or an order of the orbitals or charges."]}, "run_times": {"relaxation_and_ground_state": ["The learned potential PET-MAD, first guess at the structure, which DFT may not use (18 atoms): 11 s on 4 vCPUs (AMD EPYC).", "Our DFT code, r²SCAN single point, 7 runs (18 atoms): from 9 s (144 k-points, light settings) to 22 s (144 k-points, spin-polarised, light settings) on 4 vCPUs (AMD EPYC), summing to 99 s.", "Our DFT code, r²SCAN single point, 5 runs (spin-polarised): from 10 s to 21 s (both of those: 36 atoms, 72 k-points, light settings) on 16 vCPUs (AMD EPYC), summing to 83 s.", "Our DFT code, r²SCAN relaxation, 6 runs (spin-polarised): from 21 s (18 atoms, 320 k-points, 5 steps) to 48 s (18 atoms, 216 k-points, 8 steps) on 16 vCPUs (AMD EPYC), summing to 3.5 min.", "Our DFT code, r²SCAN single point with band energies, 3 runs (18 atoms, 600 k-points, spin-polarised): from 20 s (bands at 50 k-points) to 45 s (bands at 151 k-points) on 16 vCPUs (AMD EPYC), summing to 90 s.", "Our DFT code, r²SCAN single point with density of states (18 atoms, 144 k-points, 1,152-point k-mesh for the density of states, spin-polarised): 18 s on 16 vCPUs (AMD EPYC).", "Our DFT code, r²SCAN+SOC single point with density of states (18 atoms, 144 k-points, 1,152-point k-mesh for the density of states): 2.7 min on 16 vCPUs (AMD EPYC).", "Together these used 2.6 vCPU-hours."]}}